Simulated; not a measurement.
{"formula": "Sr2RhGa2", "space_group": "C2/m", "property": "relaxed structure and formation energy", "method": {"name": "r²SCAN", "program": "dft", "known_error": "On alloys and other crystals with few anions or none in our tests, it missed measured formation enthalpies by 0.05 eV per atom and volumes by 1.5% on average. Its competing phases and elements may have used any of our builds. Put on one zero, their energies agreed within 0.13 meV per atom in nine of ten, but about one magnetic run in fifty ended in another state."}, "notes": ["The hull is built from a list of measured and predicted phases of these elements, in the same method. Most of those were relaxed by a learned potential and then loosely by DFT, which in a few left the potential's cell as it was.", "In our tests the cohesive energies of 22 transition metals missed by 0.4 eV per atom on average, and a compound carries its elements' errors in proportion.", "The states at the Fermi level are averaged over about 0.1 eV.", "A label such as Sr1 counts that element's sites, in the structure's order.", "The formation energy is relative to fcc Sr (ferromagnetic in r²SCAN, unlike the real metal; the moments lower that metal by about 8 meV per Sr atom), fcc Rh and α-Ga.", "Our list of phases has no other structure of this formula, so none was compared."], "values": {"formation_energy_eV_per_atom": -0.556, "energy_above_hull_meV_per_atom": 64, "cohesive_energy_eV_per_atom": 3.5, "band_gap_eV": 0.0, "states_at_fermi_level_per_eV_per_atom": 0.54, "unenhanced_sommerfeld_coefficient_mJ_per_K2_per_mol_of_atoms": 1.27, "density_g_per_cm3": 5.39, "volume_Å3_per_atom": 25.71, "magnetic_order": "none", "dimensions_of_bonding": 3, "is_polar": false, "nearest_neighbours_Å": {"Rh–Ga": 2.49, "Sr–Ga": 3.19}, "neighbours": {"Sr1": "7 Ga at 3.28 to 3.61 Å, 4 Rh (2 at 3.28, 1 at 3.44 and 1 at 3.72 Å) and 3 Sr (1 at 3.61 and 2 at 3.93 Å)", "Sr2": "6 Ga at 3.19 to 3.56 Å, 2 Rh at 3.31 Å and 6 Sr at 3.93 to 4.14 Å", "Rh": "4 Ga (2 at 2.49, 1 at 2.54 and 1 at 2.58 Å) and 5 Sr (2 at 3.28, 2 at 3.31 and 1 at 3.44 Å)", "Ga1": "3 Rh (2 at 2.49 and 1 at 2.54 Å), 2 Ga at 3.22 Å and 6 Sr at 3.26 to 3.61 Å", "Ga2": "1 Rh at 2.58 Å, 1 Ga at 2.78 Å (Rh–Ga–Ga 121°) and 7 Sr at 3.19 to 3.56 Å"}, "shortest_distances_of_other_pairs_Å": {"Rh–Rh": 3.86}, "lowest_mixture_of_other_formulas": [{"formula": "SrRhGa", "space_group": "P4/nmm", "share_of_atoms": 0.6, "formation_energy_eV_per_atom": -0.699, "structure_is_from": "OQMD"}, {"formula": "Sr8Ga7", "space_group": "P2_13", "share_of_atoms": 0.333, "formation_energy_eV_per_atom": -0.481, "structure_is_from": "the Materials Project"}, {"formula": "SrGa2", "space_group": "P6/mmm", "share_of_atoms": 0.067, "formation_energy_eV_per_atom": -0.602, "structure_is_from": "the Materials Project"}], "energy_above_that_mixture_meV_per_atom": 64}, "structure": {"cell": {"a": 11.798, "b": 4.339, "c": 11.298, "beta": 117.24}, "sites": [["Sr", "4i", 0.0054, 0, 0.1623], ["Sr", "4i", 0.1937, 0, 0.6168], ["Rh", "4i", 0.2944, 0, 0.1566], ["Ga", "4i", 0.3109, 0, 0.9401], ["Ga", "4i", 0.4973, 0, 0.6216]], "relaxed_in": "r²SCAN", "before_relaxation": {"source": "a calculated one from the Alexandria database", "space_group": "C2/m", "cell": {"a": 11.704, "b": 4.409, "c": 11.324, "beta": 116.82}, "sites": [["Sr", "4i", 0.0043, 0, 0.163], ["Sr", "4i", 0.1949, 0, 0.6168], ["Rh", "4i", 0.2925, 0, 0.158], ["Ga", "4i", 0.3143, 0, 0.9412], ["Ga", "4i", 0.4978, 0, 0.6209]]}}, "notes_on_the_results": {"notes": ["DFT reaches this structure both by itself and after a learned potential has taken the relaxation's first steps. No distortion of lower symmetry was looked for, except any that an order of spins or orbitals brings, so the crystal may be unstable against one.", "No lower state came from starting with parallel or opposed spins."]}, "run_times": {"relaxation_and_ground_state": ["The learned potential PET-MAD, first guess at the structure, which DFT may not use (10 atoms): 16 s on 4 vCPUs (AMD EPYC).", "r²SCAN single point, 5 runs (10 atoms): from 10 s (128 k-points, light settings) to 30 s (40 k-points, spin-polarised) on 4 vCPUs (AMD EPYC), summing to 1.7 min.", "r²SCAN single point, 8 runs: from 10 s (10 atoms, 128 k-points, spin-polarised, light settings) to 25 s (20 atoms, 64 k-points, spin-polarised, light settings) on 16 vCPUs (AMD EPYC), summing to 2.0 min.", "r²SCAN relaxation, 4 runs (10 atoms): from 11 s (64 k-points, 6 steps) to 27 s (400 k-points, 6 steps) on 16 vCPUs (AMD EPYC), summing to 79 s.", "r²SCAN single point with band energies (10 atoms, 200 k-points, bands at 281 k-points): 21 s on 16 vCPUs (AMD EPYC).", "Together these used 66 vCPU-minutes."]}}